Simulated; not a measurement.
{"formula": "MgCo2P", "space_group": "Pnma", "property": "electric field gradients and quadrupole couplings", "method": {"name": "r²SCAN", "program": "dft", "known_error": "In our tests on 74 crystals, none a known magnet or with a U, 83 quadrupole couplings lay typically 10% from the measured ones, but small ones can be far off, and in four salts with nearly degenerate d orbitals Fe's Mössbauer splittings were mostly 1.6 to 3 times too large."}, "notes": ["The gradients are for atoms at rest. Vzz is the tensor's principal value of largest size. A coupling is the size of eQVzz/h, for the isotope's tabulated quadrupole moment Q (Stone, IAEA, INDC(NDS)-0833, 2021).", "The remaining notes are on the crystal's structure and ground state.", "r²SCAN puts the magnetic metals Cr, Fe and Co too low in energy beside many of their compounds, so one that has been made can seem unstable, most of all where that element is among its competing phases.", "r²SCAN can give a metal moments that are too large, or that the real one lacks, and can choose the wrong order."], "caution": "Some of these results are doubtful; see the notes after them.", "structure": {"cell": {"a": 6.249, "b": 6.462, "c": 4.945}, "sites": [["Mg", "4c", 0.0094, 0.25, 0.1135], ["Co", "8d", 0.1705, 0.0503, 0.6159], ["P", "4c", 0.3752, 0.25, 0.8911]], "relaxed_in": "r²SCAN", "starting_structure": "a calculated one from the Alexandria database"}, "values": {"sites": {"Mg": {"Vzz_1e21_V_per_m2": 0.67, "asymmetry": 0.06, "isotope": "25Mg", "quadrupole_coupling_size_MHz": 3.25, "highest_NQR_line_MHz": 0.973}, "Co": {"Vzz_1e21_V_per_m2": -6.09, "asymmetry": 0.46, "isotope": "59Co", "quadrupole_coupling_size_MHz": 61.8, "highest_NQR_line_MHz": 13.0}, "P": {"Vzz_1e21_V_per_m2": -1.61, "asymmetry": 0.94}}}, "ground_state": {"method": "r²SCAN", "program": "dft", "energy_above_hull_meV_per_atom": 138, "magnetic_order": "antiferromagnetic"}, "notes_on_the_results": {"notes": ["By Löwdin's projections, Co's d orbitals hold 8.06 electrons, and dxy + dx²−y² − (dxz + dyz)/2 − dz² is −0.08, with z along the axis of Vzz. These counts move charge from anions to cations, so they compare only between sites with like neighbours, and to about 0.03 electron. A positive imbalance makes Vzz more positive, but uneven p orbitals, which aren't counted, often outweigh it.", "At Mg and P, a coarser mesh of k-points may change the gradient by up to a quarter, or by 0.04 × 10²¹ V/m² where it is small.", "The gradients are those of the magnetic state, whose order, uneven filling of the orbitals or slight distortion can give a site a gradient or an asymmetry that the structure's symmetry forbids. Where it makes a site's atoms differ, the largest is given. Vzz runs from +0.64 to +0.67 at Mg and from −1.61 to +1.27 at P. An NQR line leaves out the hyperfine field of that order, which would split it.", "Where the asymmetry is near 1, Vzz's sign and axis say little.", "The remaining notes are on the crystal's structure and ground state.", "In its magnetic order, a distortion strains the crystal by up to 0.9% and shifts atoms by up to 0.03 Å, which is averaged out in the structure that is given."]}, "run_times": {"this_property": ["r²SCAN single point with electric field gradients, 2 runs (32 atoms, spin-polarised): 96 s (150 k-points) and 2.0 min (280 k-points) on 16 vCPUs (AMD EPYC).", "r²SCAN single point (32 atoms, 240 k-points, spin-polarised): 2.8 min on 16 vCPUs (AMD EPYC).", "Together these used 1.7 vCPU-hours."]}}